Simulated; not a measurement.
{"formula": "SnO2", "space_group": "I4_1/amd", "property": "Mössbauer parameters", "of": {"nucleus": "119Sn"}, "method": {"name": "r²SCAN", "program": "dft", "known_error": "In our tests its isomer shifts missed 27 measured ones by 0.12 mm/s on average, and its splittings were typically a quarter off, and too large for tin(II)."}, "notes": ["The parameters are for atoms at rest. Velocities are for the γ ray of 23.87 keV. The splitting has the sign of eQVzz, for the excited level's tabulated quadrupole moment Q of −132 mb (Stone, IAEA, INDC(NDS)-0833, 2021).", "The isomer shift is against CaSnO₃ or SnO₂, from the density at the nucleus by a straight line that is fitted to the measured shifts of 27 sites. How well it ranks similar crystals hasn't been tested.", "Spin–orbit coupling is left out, which can move the gradients at and beside Sn. In our tests it moved some heavy elements' by next to nothing, and Bi's in Bi₂Se₃ by over half.", "The remaining notes are on the crystal's structure and ground state.", "The gap of an oxide of Zn, Cd, In or tetravalent Sn in r²SCAN is often half the real one."], "values": {"sites": {"Sn": {"isomer_shift_mm_per_s": 0.04, "quadrupole_splitting_mm_per_s": 0.17, "Vzz_1e21_V_per_m2": -2.06, "asymmetry": 0, "Vzz_axis": "along c (towards a neighbouring O)"}}}, "structure": {"origin_choice": 2, "cell": {"a": 3.999, "c": 10.202}, "sites": [["Sn", "4a", 0, 0.75, 0.125], ["O", "8e", 0, 0.25, 0.0787]], "relaxed_in": "r²SCAN", "starting_structure": "a calculated one from the Alexandria database"}, "ground_state": {"method": "r²SCAN", "program": "dft", "energy_above_hull_meV_per_atom": 86, "magnetic_order": "none"}, "notes_on_the_results": {"notes": ["By Löwdin's projections, Sn's valence shell holds 0.80 s and 1.41 p electrons, of which the p orbital along the axis of Vzz holds 0.45 electrons, and the two across it 0.48 each on average. These counts move charge from anions to cations, so they compare only between sites with like neighbours, and to about 0.03 electron. In our tests an imbalance of under 0.2 electron followed the gradient poorly. In a few test crystals an s electron was worth about +3.6 mm/s of shift, and a p electron −0.4.", "The remaining notes are on the crystal's structure and ground state.", "The crystal lies 86 meV per atom above another structure of this formula, one from the Materials Project in space group P4_2/mnm."]}, "run_times": {"this_property": ["r²SCAN single point with electric field gradients (6 atoms, 512 k-points): 5 s on 4 vCPUs (AMD EPYC).", "r²SCAN single point (6 atoms, 512 k-points): 6 s on 4 vCPUs (AMD EPYC).", "Together these used 44 vCPU-seconds."]}}